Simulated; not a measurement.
{"formula": "Gd3FeAlS7", "space_group": "P6_3", "property": "band gap and magnetic moments under pressure", "method": {"name": "r²SCAN, from cells of slightly less and more volume with the shape and atoms relaxed, at 0 K", "program": "dft", "known_error": "In our tests of r²SCAN on nine mostly stiff crystals without moments, the gap's dE/d ln V was on average 1.0 eV from the measured one and its dE/dP 7 meV per GPa, though a soft crystal's error per GPa can be many times that, and those tests say nothing of a magnet's slopes."}, "notes": ["The remaining notes are on the crystal's structure and ground state.", "r²SCAN can choose the wrong magnetic order, or give one to a crystal that really has none."], "caution": "Some of these results are doubtful; see the notes after them.", "values": {"gap_slope_with_pressure_meV_per_GPa": null, "gap_slope_with_log_volume_eV": null, "least_direct_gap_slope_with_log_volume_eV": null, "log_moment_slope_with_log_volume": null, "hydrostatic_bulk_modulus_GPa": null}, "structure": {"cell": {"a": 9.702, "c": 6.155}, "sites": [["Gd", "6c", 0.1531, 0.3773, 0], ["Fe", "2a", 0, 0, 0.3249], ["Al", "2b", "1/3", "2/3", 0.4238], ["S", "2b", "1/3", "2/3", 0.7859], ["S", "6c", 0.0924, 0.5706, 0.2719], ["S", "6c", 0.1, 0.2357, 0.5839]], "relaxed_in": "r²SCAN", "starting_structure": "a calculated one from the Open Quantum Materials Database"}, "ground_state": {"method": "r²SCAN", "program": "dft", "energy_above_hull_meV_per_atom": 8, "band_gap_eV": 0.68, "magnetic_order": "ferrimagnetic", "kind_of_order_is_decided_in_this_method": false}, "notes_on_the_results": {"notes": ["Under pressure the cell's shape doesn't follow smoothly, so the numbers that follow may be far off, and don't count as results. With 2% less and more volume (steps of 0.02 in ln V), and the shape and atoms relaxed, in the same magnetic order, the pressure changes by +1.39 and −1.21 GPa, which is a bulk modulus of 65.0 GPa. Each 1% of volume changes a by 0.33% and c by 0.33%. The r²SCAN gap changes by −21 meV when squeezed and by +26 meV when stretched, so dE/d ln V is 1.19 eV and dE/dP is −18.3 meV per GPa. The least direct gap changes by −7 meV when squeezed and by +26 meV when stretched. Those make no single slope. The squeezed side alone gives a dE/d ln V of 0.35 eV and the stretched side 1.30, and neither counts as a result. The integral of the spin density's size, which is 2.09 μB per atom, changes by −0.08% when squeezed and by +0.06% when stretched, so d ln m/d ln V is 0.03. The net moment doesn't change.", "Its elastic constants didn't settle whether the structure is mechanically stable, and these results are for it with its symmetry kept.", "The remaining notes are on the crystal's structure and ground state.", "The magnetic order is undecided, since the lowest states are too close to rank with confidence.", "In its magnetic order, a distortion strains the crystal by up to 0.4% and shifts atoms by up to 0.03 Å, which is averaged out in the structure that is given.", "Without a U, the gap in r²SCAN of a compound with moments on an open d shell can be several times too narrow."]}, "run_times": {"this_property": ["r²SCAN relaxation in a fixed cell, 11 runs (24 atoms, 80 k-points, spin-polarised): from 4.2 min (4 steps) to 10 min (7 steps) on 16 vCPUs (AMD EPYC), summing to 74 min.", "r²SCAN single point with band energies, 3 runs (24 atoms, 80 k-points, spin-polarised): from 2.3 min (bands at 87 k-points) to 2.5 min (bands at 101 k-points) on 16 vCPUs (AMD EPYC), summing to 7.2 min.", "Together these used 22 vCPU-hours."]}}